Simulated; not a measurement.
{"formula": "ZnGaAl", "space_group": "Amm2", "property": "electric field gradients and quadrupole couplings", "method": {"name": "r²SCAN", "program": "dft", "known_error": "In our tests on 74 crystals, 83 quadrupole couplings of various elements lay typically 10% from the measured ones, and within 25% four times in five, though small ones can be far off."}, "notes": ["The gradients are for atoms at rest. Vzz is the tensor's principal value of largest size. A coupling is the size of eQVzz/h, for the isotope's tabulated quadrupole moment Q (Stone, IAEA, INDC(NDS)-0833, 2021)."], "caution": "Some of these results are doubtful; see the notes after them.", "values": {"sites": {"Zn": {"Vzz_1e21_V_per_m2": -1.67, "asymmetry": 0.3, "isotope": "67Zn", "quadrupole_coupling_size_MHz": 4.93, "highest_NQR_line_MHz": 1.45}, "Ga": {"Vzz_1e21_V_per_m2": -3.65, "asymmetry": 0.31, "isotope": "69Ga", "quadrupole_coupling_size_MHz": 15.1, "highest_NQR_line_MHz": 7.67}, "Al": {"Vzz_1e21_V_per_m2": 0.36, "asymmetry": 0.63, "Vzz_axis": "along b (towards a neighbouring Al)", "isotope": "27Al", "quadrupole_coupling_size_MHz": 1.29, "highest_NQR_line_MHz": 0.362}}}, "structure": {"cell": {"a": 2.845, "b": 2.896, "c": 11.868}, "sites": [["Zn", "2a", 0, 0, 0], ["Ga", "2a", 0, 0, 0.3156], ["Al", "2b", 0.5, 0, 0.6521]], "relaxed_in": "r²SCAN", "starting_structure": "a calculated one from the Alexandria database"}, "ground_state": {"method": "r²SCAN", "program": "dft", "energy_above_hull_meV_per_atom": 59, "magnetic_order": "none"}, "notes_on_the_results": {"notes": ["By Löwdin's projections, Al's p orbital along the axis of Vzz holds 0.75 electrons, and the two across it 0.81 each on average. These counts move charge from anions to cations, so they compare only between sites with like neighbours, and to about 0.03 electron. In our tests an imbalance of under 0.2 electron followed the gradient poorly.", "At Zn and Ga, a coarser mesh of k-points may change the gradient by up to a quarter, or by 0.04 × 10²¹ V/m² where it is small."]}, "run_times": {"this_property": ["r²SCAN single point with electric field gradients (3 atoms, 20,280 k-points): 31 s on 16 vCPUs (Intel Xeon).", "r²SCAN single point with electric field gradients (3 atoms, 8,000 k-points): 22 s on 4 vCPUs (AMD EPYC).", "r²SCAN single point (3 atoms, 4,096 k-points): 42 s on 4 vCPUs (Intel Xeon).", "Together these used 13 vCPU-minutes."]}}